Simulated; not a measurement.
{"formula": "W2MoS6", "space_group": "P-6m2", "property": "dielectric response", "method": {"name": "r²SCAN perturbation theory for the field, and r²SCAN+rVV10 finite displacements for the vibrations, at 0 K", "program": "dft", "known_error": "In our tests against measurements, in r²SCAN, electronic permittivities over 5, in transition metals' compounds, were typically 16% too high (12 crystals), and static ones under 20 in those compounds were 13% off (10, mostly measured at room temperature)."}, "notes": ["In our tests on crystals that have gaps under 1.5 eV and no Pb or Bi, the electronic permittivity was up to 40% off.", "The indices and the reflectance, at normal incidence, hold well below the gap and above the vibrations, and the polarisability is by Clausius and Mossotti's relation. A single permittivity is a mean over directions, and the single index and the reflectance follow from the mean electronic permittivity. The principal indices are listed lowest first, and the birefringence is their spread.", "Tensors have x along a and y in the plane of a and b, and a Born tensor is that of the atom at its site's listed position, with a row for each direction of the field. An element's sites are numbered in the structure's order.", "The listed frequencies are harmonic, at Γ and transverse, with each degenerate set given once. Stability away from Γ wasn't calculated.", "The values leave out spin–orbit coupling."], "caution": "Some of these results are doubtful; see the notes after them.", "structure": {"cell": {"a": 3.17, "c": 19.291}, "sites": [["W", "2g", 0, 0, 0.3231], ["Mo", "1c", "1/3", "2/3", 0], ["S", "2g", 0, 0, 0.0807], ["S", "2h", "1/3", "2/3", 0.2421], ["S", "2h", "1/3", "2/3", 0.4041]], "relaxed_in": "r²SCAN+rVV10", "starting_structure": "a calculated one from the Alexandria database"}, "values": {"static_permittivity": 10.5, "electronic_permittivity": 10.5, "ionic_permittivity": 0.04, "refractive_index": 3.24, "principal_refractive_indices": [2.21, 3.647, 3.647], "birefringence": 1.436, "reflectance_below_the_gap": 0.279, "electronic_polarisability_Å3_per_formula_unit": 30.5, "static_permittivity_tensor": [[13.4, 0, 0], [0, 13.4, 0], [0, 0, 4.9]], "electronic_permittivity_tensor": [[13.3, 0, 0], [0, 13.3, 0], [0, 0, 4.89]], "born_charges_e": [{"site": "W", "mean": -0.35, "tensor": [[-0.4, 0, 0], [0, -0.4, 0], [0, 0, -0.26]]}, {"site": "Mo", "mean": -0.72, "tensor": [[-0.88, 0, 0], [0, -0.88, 0], [0, 0, -0.4]]}, {"site": "S1", "mean": 0.36, "tensor": [[0.44, 0, 0], [0, 0.44, 0], [0, 0, 0.21]]}, {"site": "S2", "mean": 0.18, "tensor": [[0.2, 0, 0], [0, 0.2, 0], [0, 0, 0.13]]}, {"site": "S3", "mean": 0.17, "tensor": [[0.2, 0, 0], [0, 0.2, 0], [0, 0, 0.12]]}], "infrared_active_frequencies_cm-1": [25, 44, 297, 356, 385, 422, 439, 473], "permittivity_that_each_adds": [0.0, 0.0, 0.0, 0.01, 0.03, 0.0, 0.0, 0.0], "other_optical_frequencies_cm-1": [4, 33, 286, 296, 355, 412, 425, 441], "highest_polar_longitudinal_frequency_cm-1": 473}, "ground_state": {"method": "r²SCAN+rVV10", "program": "dft", "energy_above_hull_meV_per_atom": 8, "magnetic_order": "none"}, "notes_on_the_results": {"notes": ["The lowest optical vibration's kinetic energy is 74% W and 26% S, and the highest one's 61% S and 39% Mo.", "The lowest frequency is too near zero to tell whether the crystal would distort, since for such a vibration a real one under 20 cm⁻¹ can't be told from an imaginary one.", "In this method a strain lowers the structure's energy, so it is mechanically unstable, and these values are for it undistorted.", "The remaining notes are on the crystal's structure and ground state.", "At its size, the gap in r²SCAN+rVV10 is typically 20 to 40% too narrow, by our tests, and can be under half the real one."]}, "run_times": {"this_property": ["r²SCAN+rVV10 finite-difference Γ-point phonons with their ground state (9 atoms, 162 k-points): 26 s on 16 vCPUs (AMD EPYC).", "r²SCAN DFPT permittivity and Born charges with their ground state (9 atoms, 162 k-points, further k-points of its own for the field's response): 47 s on 16 vCPUs (Intel Xeon).", "Together these used 19 vCPU-minutes."]}}